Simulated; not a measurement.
{"formula": "BiMgO3", "space_group": "R3", "property": "surface energy and band edges", "of": {"face": "(0 1 -1 2)", "terminations": ["O, with O at 0.20 Å and BiMg at 0.39 Å beneath it as cut", "2 O, with Bi at 0.23 Å beneath it as cut"]}, "method": {"name": "r²SCAN on a slab, with HSE06 for the band edges that are marked so", "program": "dft", "known_error": "We haven't tested such a face's values against measurement."}, "notes": ["The surface stress is rough: in our test on one face of a metal, it went from 0.8 to 1.9 N/m with the mesh and the thickness.", "The cut breaks 6.3 Bi–O (2.10 to 2.30 Å) and 6.3 Mg–O (2.04 to 2.16 Å) bonds per nm², for the two new faces together.", "The slab's two sides differ, so its energy and stress are their means, and any pair of numbers is in the order of the terminations.", "The slab is bare and stoichiometric. A learned potential (PET-OMat) chose its cut and starting positions, from which r²SCAN relaxed it, with its middle held. A reconstruction may have been missed.", "The remaining notes are on the crystal's structure and ground state.", "The gap in r²SCAN is typically 20 to 30% too narrow, by our tests."], "caution": "Some of these results are doubtful; see the notes after them.", "structure": {"cell": {"a": 5.542, "c": 14.216}, "sites": [["Bi", "3a", 0, 0, 0], ["Bi", "3a", 0, 0, 0.2738], ["Mg", "3a", 0, 0, 0.4829], ["Mg", "3a", 0, 0, 0.7745], ["O", "9b", 0.017, 0.313, 0.8731], ["O", "9b", 0.0289, 0.6151, 0.0435]], "relaxed_in": "r²SCAN", "starting_structure": "a calculated one from the Alexandria database", "slab": {"atoms": 50, "thickness_A": 19.9, "surface_cell": {"a": 5.54, "b": 5.72, "gamma": 90.0}}}, "values": {"mean_surface_energy_J_per_m2": 0.62, "ionisation_energy_eV": null, "electron_affinity_eV": null, "mean_tensile_surface_stress_averaged_over_directions_N_per_m": 1.5, "outer_atoms_move_out_from_slab_middle_A": [{"O": -0.22}, {"O": -0.12}]}, "ground_state": {"method": "r²SCAN", "program": "dft", "energy_above_hull_meV_per_atom": 76, "magnetic_order": "none"}, "notes_on_the_results": {"notes": ["Once relaxed, the slab seems to have an electric field inside, which tilts its levels from one face to the other. So its levels are unreliable, and aren't given as values.", "The slab has next to no gap, because its faces have states of their own or charge passes between them. Moments or a larger reconstruction could open a gap and lower the energy.", "The values leave out spin–orbit coupling, which takes the crystal's gap from 1.25 to 1.25 eV, and can move both band edges."]}, "run_times": {"this_property": ["The learned potential PET-OMat, first guess at the structure, which DFT may not use (10 atoms): 11 s on 4 vCPUs (Intel Xeon).", "The learned potential PET-OMat, screening and relaxations of candidate slabs, 3 runs (at most 128 atoms): from 87 s (1 face) to 8.6 min (14 faces) on 16 vCPUs, summing to 12 min.", "r²SCAN single point, 19 runs: from 12 s (20 atoms, 72 k-points) to 5.9 min (100 atoms, 60 k-points, cell with vacuum) on 16 vCPUs (AMD EPYC), summing to 28 min.", "r²SCAN single point, 7 runs: from 13 s (10 atoms, 96 k-points) to 89 s (30 atoms, 100 k-points, cell with vacuum) on 4 vCPUs, summing to 4.1 min.", "r²SCAN relaxation in a fixed cell (30 atoms, 9 k-points, cell with vacuum, 6 steps): 16 s on 4 vCPUs (AMD EPYC 9R45).", "r²SCAN relaxation in a fixed cell, 8 runs (cell with vacuum): from 19 s (30 atoms, 49 k-points, 5 steps) to 4.8 min (100 atoms, 28 k-points, 8 steps) on 16 vCPUs (AMD EPYC), summing to 12 min.", "HSE06 single point with band energies (10 atoms, 5×5×5 k-mesh, bands at 2 k-points): 33 s on 16 vCPUs (AMD EPYC).", "r²SCAN single point with band energies, 2 runs (10 atoms, bands at 1 k-point): 7 s (4×4×4 k-mesh) and 8 s (5×5×5 k-mesh) on 4 vCPUs (AMD EPYC).", "r²SCAN single point with band energies (50 atoms, 100 k-points, bands at 38 k-points, cell with vacuum): 2.5 min on 16 vCPUs (AMD EPYC).", "HSE06 single point, 3 runs (cell with vacuum): from 60 s (30 atoms, 16 k-points) to 4.0 min (60 atoms, 12 k-points) on 16 vCPUs (AMD EPYC), summing to 6.4 min.", "Together these used 17 vCPU-hours.", "These runs were for 4 cuts of its faces together."]}}